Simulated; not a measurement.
{"formula": "Ca3GeCl8", "space_group": "R-3m", "property": "orbital make-up of the electronic states", "method": {"name": "r²SCAN+rVV10, with Löwdin's projections of the states", "program": "our DFT code", "known_error": "In our tests on 61 crystals, our DFT code and VASP agreed within 0.05 eV on a centre and 1 point on a share nine times in ten, but another choice of orbitals often changes a share by 10 to 60% of itself, and typically moves a centre by 0.1 eV, or by 0.3 for an early metal's d and 0.7 for a metal's p."}, "notes": ["Our DFT code projects the states on free atoms' orbitals, made orthogonal by Löwdin's method, and our own script averages over energy, so counts and shares are approximate.", "A shell's centre is the mean energy of the middle 80% of its filled states, over all its element's atoms, and its marks are the means around their 10% and 90% points. Its count includes its share of the bonds, so a formally empty shell has one too.", "Energies are from the valence-band top, and states are counted down to −17 eV. A shell may have gaps between its marks, so its centre is a mean and needn't be a level. Weight in a distant band can pull a mark far out, and the centre too.", "The shares of the highest filled and the lowest empty state are means over any states that are degenerate with them. Those within 0.3 eV can differ, since a flatter band nearby can outweigh that state.", "The rest of the states lies in shells that aren't named, such as most elements' outer s, or in no orbital, as between the atoms. Most metals' empty p shells aren't projected on, so their neighbours' counts and shares take in part of that weight.", "The empty d shell of Ca is projected on for the shares, and not for the counts.", "The d shell of Ca is wide enough to take in part of the neighbours' states, so its weight in the filled states can be too high.", "The remaining notes are on the crystal's structure and ground state.", "The gap of a halide in r²SCAN+rVV10 is typically 25 to 35% too narrow, by our tests."], "structure": {"cell": {"a": 8.103, "c": 16.988}, "sites": [["Ca", "9d", 0.5, 0, 0.5], ["Ge", "3b", 0, 0, 0.5], ["Cl", "6c", 0, 0, 0.2485], ["Cl", "18h", 0.1637, 0.8363, 0.5823]], "relaxed_in": "r²SCAN+rVV10", "starting_structure": "a calculated one from the Alexandria database"}, "values": {"filled_shells": {"Ge 4s": {"electrons_per_atom": 2.0, "centre_eV": -5.51, "lower_mark_eV": -8.4, "upper_mark_eV": -0.1}, "Ge 4p": {"electrons_per_atom": 1.5, "centre_eV": null, "lower_mark_eV": null, "upper_mark_eV": -2.7}, "Cl 3p": {"electrons_per_atom": 5.6, "centre_eV": -2.27, "lower_mark_eV": -3.3, "upper_mark_eV": -1.4}}, "shares_within_0.3_eV_of_the_valence_band_top_percent": {"Cl 3p": 67, "Ge 4s": 28, "Ca 3d": 4, "the rest": 1}, "shares_within_0.3_eV_of_the_conduction_band_bottom_percent": {"Ge 4p": 69, "Cl 3p": 15, "Ca 3d": 2, "the rest": 14}, "shares_of_the_highest_filled_state_percent": {"Cl 3p": 69, "Ge 4s": 28, "Ca 3d": 2, "the rest": 1}, "shares_of_the_lowest_empty_state_percent": {"Ge 4p": 70, "Cl 3p": 15, "the rest": 15}}, "ground_state": {"method": "r²SCAN+rVV10", "program": "our DFT code", "energy_above_hull_meV_per_atom": 43, "magnetic_order": "none"}, "notes_on_the_results": {"notes": ["Part of Ge 4p lies far down, among the s bands, which pull its lower mark down to −14.5 eV, and can pull its centre too, which comes out at −4.75 eV, so neither is given as a value."]}, "run_times": {"this_property": ["Our DFT code, r²SCAN+rVV10 single point with density of states, 2 runs (12 atoms, 4×4×4 k-mesh, 9×9×9 k-mesh for the density of states): 25 to 26 s each on 16 vCPUs (Intel Xeon).", "Of these, the runs added for the analysis of the shells (methods run: r²SCAN+rVV10) used 6.7 vCPU-minutes.", "Of these, the runs added for the analysis of the band edges (methods run: r²SCAN+rVV10) used 6.9 vCPU-minutes.", "A calculation may also rest on runs that weren't added for it."]}}